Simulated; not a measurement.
{"formula": "Sr3Ge2N2", "space_group": "P2_1/m", "property": "Seebeck coefficient against doping and temperature", "of": {"carriers": "holes"}, "method": {"name": "Boltzmann equation at a constant relaxation time, on r²SCAN's bands with spin–orbit coupling", "program": "The DFT code and BoltzTraP2 26.3.1", "known_error": "In our tests on six undoped semimetals at 300 K, it had the wrong sign in four, and missed the measured coefficients by 9 to 177 μV/K. In later tests with the DFT code on ScAs and WSi₂, whose bands overlap by over 1 eV, it had the right signs, and missed their small coefficients by up to 7 μV/K. Our only test on a doped crystal whose bands overlap by over 0.1 eV in r²SCAN was Cu₃SbSe₄, which is really a semiconductor, and there it missed measured coefficients by up to 340 μV/K."}, "notes": ["Each mass is that of one parabolic band with as many holes and the same conductivity or Seebeck coefficient. Those are of the holes alone, and count the undoped crystal's own among them. The Seebeck mass is null where no such band was found.", "While one sign of carrier conducts, the coefficient depends on how the relaxation time changes with energy, and not on its length. The second set of values has scattering in proportion to the density of states, which in doped crystals missed measurements by more, nearly always falling short, and sometimes had the wrong sign. Among undoped semimetals it had the measured sign in CoSi, NbP, NbAs, TaAs and ScAs, but on r²SCAN's bands not in Fe₂VAl.", "Doping only moves the Fermi level in the static crystal's bands, which is crude at 10²¹ per cm³. Phonon drag and polarons are left out, and whether the crystal can be so doped or so heated isn't calculated."], "caution": "Some of these results are doubtful; see the notes after them.", "structure": {"cell": {"a": 9.041, "b": 3.884, "c": 9.636, "beta": 112.44}, "sites": [["Sr", "2e", 0.0197, 0.25, 0.1702], ["Sr", "2e", 0.6194, 0.25, 0.8537], ["Sr", "2e", 0.8169, 0.25, 0.4433], ["Ge", "2e", 0.2568, 0.25, 0.8482], ["Ge", "2e", 0.4158, 0.25, 0.4437], ["N", "2e", 0.0694, 0.25, 0.6741], ["N", "2e", 0.1842, 0.25, 0.0067]], "relaxed_in": "r²SCAN", "starting_structure": "a measured one from the Crystallography Open Database"}, "values": {"net_doping_per_cm3": [1e+18, 1e+19, 1e+20, 1e+21], "seebeck_coefficient_microvolt_per_K": {"300 K": [-3, -3, -3, -6], "600 K": [-7, -7, -7, -12], "900 K": [-11, -11, -12, -20]}, "seebeck_coefficient_with_scattering_by_density_of_states_microvolt_per_K": {"300 K": [-7, -7, -7, -12], "600 K": [-14, -14, -15, -24], "900 K": [-21, -22, -23, -35]}, "seebeck_coefficient_by_axis_microvolt_per_K": {"best conducting": {"300 K": [-4, -4, -4, -6], "600 K": [-7, -7, -8, -13], "900 K": [-12, -12, -13, -21]}, "second": {"300 K": [3, 3, 3, 1], "600 K": [5, 5, 5, 0], "900 K": [6, 6, 5, -3]}, "third": {"300 K": [0, 0, 0, 1], "600 K": [-1, -1, -1, 1], "900 K": [-2, -2, -2, -1]}}, "conductivity_over_relaxation_time_1e18_per_ohm_m_s": {"300 K": [110, 110, 110, 98], "600 K": [110, 110, 110, 98], "900 K": [110, 110, 100, 97]}, "conductivity_over_relaxation_time_by_axis_1e18_per_ohm_m_s": {"best conducting": {"300 K": [310, 310, 310, 280], "600 K": [310, 310, 310, 280], "900 K": [300, 300, 300, 280]}, "second": {"300 K": [7.6, 7.6, 7.6, 7.8], "600 K": [7.5, 7.5, 7.6, 7.8], "900 K": [7.4, 7.4, 7.5, 7.6]}, "third": {"300 K": [4.8, 4.8, 4.8, 4.8], "600 K": [4.8, 4.8, 4.8, 4.8], "900 K": [4.8, 4.8, 4.8, 4.8]}}, "undoped_seebeck_coefficient_microvolt_per_K": {"300 K": -3, "600 K": -7, "900 K": -11}, "undoped_seebeck_coefficient_with_scattering_by_density_of_states_microvolt_per_K": {"300 K": -7, "600 K": -14, "900 K": -21}, "undoped_seebeck_coefficient_by_axis_microvolt_per_K": {"best conducting": {"300 K": -3, "600 K": -7, "900 K": -12}, "second": {"300 K": 3, "600 K": 5, "900 K": 6}, "third": {"300 K": 0, "600 K": -1, "900 K": -2}}, "undoped_conductivity_over_relaxation_time_1e18_per_ohm_m_s": {"300 K": 110, "600 K": 110, "900 K": 110}, "undoped_conductivity_over_relaxation_time_by_axis_1e18_per_ohm_m_s": {"best conducting": {"300 K": 310, "600 K": 310, "900 K": 300}, "second": {"300 K": 7.6, "600 K": 7.5, "900 K": 7.4}, "third": {"300 K": 4.8, "600 K": 4.8, "900 K": 4.8}}, "undoped_carriers_of_each_sign_per_cm3": {"300 K": 3.7e+21, "600 K": 3.6e+21, "900 K": 3.6e+21}, "fermi_level_below_the_valence_band_top_eV": {"300 K": [1.11, 1.11, 1.13, 1.25], "600 K": [1.11, 1.11, 1.12, 1.25], "900 K": [1.11, 1.11, 1.12, 1.24]}, "conductivity_mass_in_electron_masses": {"300 K": [2.8, 2.8, 2.9, 3.2], "600 K": [2.8, 2.8, 2.9, 3.2], "900 K": [2.9, 2.9, 2.9, 3.3]}, "seebeck_mass_in_electron_masses": {"300 K": [null, null, null, null], "600 K": [null, null, null, null], "900 K": [null, null, null, null]}, "overlap_of_these_bands_eV": 1.65}, "ground_state": {"method": "r²SCAN", "program": "dft", "energy_above_hull_meV_per_atom": 0, "magnetic_order": "none"}, "notes_on_the_results": {"notes": ["The undoped crystal's own electrons and holes change the coefficient by 10 μV/K or more up to 10²¹ per cm³ at 300 K, up to 10²¹ at 600 K and up to 10²¹ at 900 K, and the second set's often at heavier doping and lower temperature too. Those values, of which some even have their sign reversed, hang on the overlap, and on giving electrons and holes the same relaxation time. r²SCAN can close a real gap. HSE06 gives these bands no gap.", "The bands have an overlap of 1.65 eV, against an overlap of 1.64 eV without spin–orbit coupling. A narrow gap or an overlap can change much with the method, and these results with it.", "Within 0.3 eV of their top, the valence bands have maxima at the zone-boundary point k = (0.5, 0, 0) (one valley). Here k is in the reciprocal axes of the conventional cell. Valleys with a barrier of under 15 meV between them count as one.", "BoltzTraP2 interpolated the bands from 791 k-points that symmetry leaves distinct, and misses further points in and around the overlap by about 1 meV.", "If the real crystal has a gap, even HSE06 may leave it too narrow or closed, since the structure was relaxed without one, which can move the bonds that set it.", "The undoped values hang on the overlap, and the coefficient above all on the assumption that electrons and holes have the same relaxation time.", "The values without an axis are for grains of all orientations side by side. In so low a symmetry the axes are the conductivity's principal ones, which are found anew at each doping and temperature. It can conduct under 5% as well along the second and along the third as it does at best, so the coefficient there is of little use, and a few carriers of the other sign can set it.", "No doping that was calculated gives the coefficient the carriers' own sign, so they have no power factor."]}, "run_times": {"this_property": ["r²SCAN+SOC single point with band energies, 5 runs (14 atoms, 168 k-points): from 45 s (bands at 39 k-points) to 2.1 min (bands at 256 k-points) on 16 vCPUs (AMD EPYC), summing to 7.4 min.", "BoltzTraP2, band interpolation and Boltzmann transport (14 atoms, 12 bands, 791 irreducible k-points): 23 s on 4 vCPUs (AMD EPYC).", "BoltzTraP2, band interpolation and search for valleys (14 atoms, 12 bands, 791 irreducible k-points): 18 s on 4 vCPUs (AMD EPYC).", "Together these used 2.0 vCPU-hours."]}}